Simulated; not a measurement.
{"material": "PtGe on ZnS(110)", "family": "semiconductors under one contact", "design": {"semiconductor": "ZnS", "face": "(110)", "contact": "PtGe"}, "name": "PtGe on ZnS(110)", "semiconductor": "ZnS", "semiconductor_face": "(110)", "contact": "PtGe", "contact_structure": "MnP type", "contact_space_group": "Pnma", "spin": "none, so any magnetic order is left out", "terminating_element": null, "segregated_element": null, "method": "Periodic cells of alternating semiconductor and contact, each with two interfaces and its own orientation of the contact, which takes the strain. The learned potential PET-MAD chose each cell's endings and arrangement. Our DFT code then relaxed all but the semiconductor's middle in r²SCAN (PAW, 480 eV). A barrier joins r²SCAN's Fermi level to the bulk's HSE06 band edges through the electrostatic potential in that middle, with spin–orbit coupling in the valence edge. It and the interface energy are means of the cell's two interfaces. The interface energy is against the bulk semiconductor and the strained contact, whose strain energy is the learned potential's, at the chemical potentials given, which are in the middle of any range that is left free, and against the pure element for any added atoms. That with no reservoir has each cell at the potentials that favour it least, of those that the two crystals allow. A relaxation has settled once its forces are under 0.12 eV/Å and the next step promises under 0.03 eV, or once they are under 0.35 eV/Å and two steps have gained under 0.03 eV.", "check_against_measurements": {"summary": "The calculated electron barriers were compared with 84 published values, for cleanly laid metals and a few silicides on 16 semiconductors, and their difference between two semiconductors under one contact was 0.42 eV off (root mean square), or 0.38 eV without two partly finished cases. Diamond, SiC, GaN and ZnO were then set aside, as their barriers had been 0.6 to 1.2 eV off in separate checks of changing the contact, and on the other eleven it was 0.30 eV off, against 0.58 eV for predicting none, with barriers that were 0.16 eV too low on average, and nearly 0.4 eV on ZnS, ZnTe and CdTe. The difference between two contacts on one III–V crystal was worse than predicting none, and so was that between two nitrides or other such compounds on Si or Ge. On Ge, counting a later comparison, six of the seven contacts that were calculated under 0.35 eV measure 0.49 to 0.60. The ordered alloys, InAs, GaSb, AlSb, AlP, BP, BAs, BeTe, CdSe, the polar faces of CdS, compound contacts on any of these but Si and Ge, hole barriers, interface energies and the effect of changing the face are unchecked.", "properties": {"electron barrier": {"bar": "missed, with an error in a change of 0.42 eV, against a bar of 0.40 and 1.50 for predicting no change, once two partly finished cases are counted", "least_change_taken_as_resolved": "0.45 eV"}}, "failed": {"a barrier's change between two contacts on one III–V crystal": "an error in a change of 0.22 eV, against a bar of 0.40 and 0.17 for predicting no change", "a barrier's change between two nitrides or other such compounds on Si or Ge": "an error in a change of 0.36 eV, against a bar of 0.40 and 0.26 for predicting no change"}}, "notes": ["every interface is clean and at 0 K; the search lets the outer 3 to 4 Å of each crystal mix, which for a reactive metal can take up most or all of the contact, as that may be only 11 Å thick", "the search is short and can miss the lowest arrangement, and the barriers have no image lowering or band bending", "the k-mesh is shifted to leave out the zone's centre, so states at a band's very edge aren't sampled; a negative barrier means that the Fermi level lies in the band, and its size is rough", "VASP supplied the band edges' small steps from the k-mesh to the true extrema, and the spin–orbit shift"], "electron_barrier_eV": 1.57, "hole_barrier_eV": 1.78, "hse06_band_gap_eV": 3.36, "interface_energy_J_per_m2": 0.85, "interface_energy_with_no_reservoir_J_per_m2": 0.85, "values_are": "means over the cells", "cells_without_a_result": 0, "barrier_standard_error_eV": 0.1, "barrier_standard_error_is": "from the 0.14 eV by which such a contact's cells usually scatter", "chemical_potentials_against_the_elements_eV": {"Zn": -0.98, "S": -0.98, "Pt": -0.47, "Ge": -0.47}, "cells": [{"contact_face": "(011)", "contact_strains_percent": [6.4, -6.7], "area_angstrom2": 41.1, "formula": "Ge16Pt16S26Zn26", "electron_barrier_eV": 1.56, "hole_barrier_eV": 1.8, "interface_energy_J_per_m2": 0.87, "k_mesh": [6, 4, 1], "largest_force_eV_per_angstrom": 0.076, "relaxation_settled": true, "thickest_mixed_layer_angstrom": 0.0, "contact_atoms": 32, "contact_atoms_over_3.6_angstrom_from_the_semiconductors": 20, "structure_from_the_learned_potential": {"lattice_angstrom": [[0.0, 5.388, 0.0], [-7.62, 0.0, 0.0], [1.887, -2.709, 38.238]], "species": ["Ge", "Ge", "Ge", "Ge", "Pt", "Pt", "Pt", "Pt", "Ge", "Ge", "Zn", "Zn", "S", "S", "S", "S", "Zn", "Zn", "Zn", "Zn", "S", "S", "S", "S", "Zn", "Zn", "S", "S", "Zn", "Zn", "S", "S", "Zn", "Zn", "S", "S", "Zn", "Zn", "S", "S", "Zn", "Zn", "S", "S", "Zn", "Zn", "S", "S", "Zn", "Zn", "S", "S", "Zn", "Zn", "Zn", "Zn", "S", "S", "S", "S", "Zn", "Zn", "Ge", "Ge", "Pt", "Pt", "Pt", "Pt", "Ge", "Ge", "Ge", "Ge", "Pt", "Pt", "Pt", "Pt", "Ge", "Ge", "Ge", "Ge", "Pt", "Pt", "Pt", "Pt"], "cartesian_positions_angstrom": [[-5.708, 5.36, -16.355], [-1.898, 5.36, -16.355], [0.005, 2.426, -15.206], [-3.805, 2.426, -15.206], [-5.71, 3.861, -14.355], [-1.9, 3.861, -14.355], [-5.712, 1.177, -13.944], [-1.902, 1.177, -13.944], [-3.805, 5.148, -13.181], [0.005, 5.148, -13.181], [-5.716, 2.566, -11.747], [-1.906, 2.566, -11.747], [-3.809, 3.951, -11.229], [-7.619, 3.951, -11.229], [-5.714, 1.371, -9.611], [-1.904, 1.371, -9.611], [-3.808, 5.45, -9.426], [0.002, 5.45, -9.426], [-5.716, 2.693, -7.669], [-1.906, 2.693, -7.669], [-3.81, 4.042, -7.594], [-0.0, 4.042, -7.594], [-5.715, 1.359, -5.736], [-1.905, 1.359, -5.736], [-3.809, 0.011, -5.698], [0.001, 0.011, -5.698], [-3.81, 4.041, -3.81], [0.0, 4.041, -3.81], [-1.905, 2.694, -3.81], [-5.715, 2.694, -3.81], [-1.905, 1.347, -1.905], [-5.715, 1.347, -1.905], [0.0, 0.0, -1.905], [-3.81, 0.0, -1.905], [0.0, 4.041, 0.0], [-3.81, 4.041, 0.0], [-5.715, 2.694, 0.0], [-1.905, 2.694, 0.0], [-5.715, 1.347, 1.905], [-1.905, 1.347, 1.905], [-3.81, 0.0, 1.905], [0.0, 0.0, 1.905], [-3.81, 4.041, 3.81], [0.0, 4.041, 3.81], [-1.905, 2.694, 3.81], [-5.715, 2.694, 3.81], [-1.905, 1.357, 5.735], [-5.715, 1.357, 5.735], [0.0, 0.009, 5.7], [-3.81, 0.009, 5.7], [-3.811, 4.038, 7.594], [-0.002, 4.038, 7.594], [-5.716, 2.69, 7.668], [-1.907, 2.69, 7.668], [-0.0, 5.445, 9.428], [-3.81, 5.445, 9.428], [-5.716, 1.367, 9.611], [-1.906, 1.367, 9.611], [-0.001, 3.94, 11.226], [-3.811, 3.94, 11.226], [-1.906, 2.553, 11.748], [-5.716, 2.553, 11.748], [-3.813, 5.134, 13.179], [-0.003, 5.134, 13.179], [-1.907, 1.162, 13.943], [-5.717, 1.162, 13.943], [-5.722, 3.845, 14.353], [-1.912, 3.845, 14.353], [-0.004, 2.41, 15.202], [-3.814, 2.41, 15.202], [-5.725, 5.35, 16.352], [-1.915, 5.35, 16.352], [-0.013, 3.918, 17.389], [-3.823, 3.918, 17.389], [-3.821, 1.23, 17.492], [-0.011, 1.23, 17.492], [-1.916, 2.589, 18.572], [-5.726, 2.59, 18.572], [-0.01, 5.278, 19.662], [-3.82, 5.279, 19.662], [-1.918, 3.922, 20.746], [-5.728, 3.922, 20.746], [-5.726, 1.222, 20.838], [-1.916, 1.222, 20.839]]}, "structure_relaxed_in_r2scan": {"lattice_angstrom": [[0.0, 5.388, 0.0], [-7.62, 0.0, 0.0], [1.887, -2.718, 38.242]], "species": ["Ge", "Ge", "Ge", "Ge", "Pt", "Pt", "Pt", "Pt", "Ge", "Ge", "Zn", "Zn", "S", "S", "S", "S", "Zn", "Zn", "Zn", "Zn", "S", "S", "S", "S", "Zn", "Zn", "S", "S", "Zn", "Zn", "S", "S", "Zn", "Zn", "S", "S", "Zn", "Zn", "S", "S", "Zn", "Zn", "S", "S", "Zn", "Zn", "S", "S", "Zn", "Zn", "S", "S", "Zn", "Zn", "Zn", "Zn", "S", "S", "S", "S", "Zn", "Zn", "Ge", "Ge", "Pt", "Pt", "Pt", "Pt", "Ge", "Ge", "Ge", "Ge", "Pt", "Pt", "Pt", "Pt", "Ge", "Ge", "Ge", "Ge", "Pt", "Pt", "Pt", "Pt"], "cartesian_positions_angstrom": [[-5.711, 5.346, -16.343], [-1.901, 5.346, -16.343], [0.003, 2.45, -15.184], [-3.807, 2.449, -15.184], [-5.712, 3.876, -14.355], [-1.902, 3.876, -14.355], [-5.712, 1.197, -13.931], [-1.902, 1.197, -13.931], [-3.807, 5.189, -13.174], [0.003, 5.189, -13.174], [-5.713, 2.518, -11.735], [-1.904, 2.518, -11.735], [-3.808, 3.936, -11.249], [-7.618, 3.936, -11.249], [-5.713, 1.359, -9.598], [-1.904, 1.359, -9.598], [-3.808, 5.43, -9.44], [0.001, 5.43, -9.44], [-5.714, 2.692, -7.668], [-1.904, 2.692, -7.668], [-3.809, 4.036, -7.592], [0.001, 4.036, -7.592], [-5.714, 1.356, -5.734], [-1.905, 1.356, -5.734], [-3.81, 0.011, -5.701], [0.0, 0.011, -5.701], [-3.81, 4.041, -3.81], [0.0, 4.041, -3.81], [-1.905, 2.694, -3.81], [-5.715, 2.694, -3.81], [-1.905, 1.347, -1.905], [-5.715, 1.347, -1.905], [0.0, 0.0, -1.905], [-3.81, 0.0, -1.905], [0.0, 4.041, 0.0], [-3.81, 4.041, 0.0], [-5.715, 2.694, 0.0], [-1.905, 2.694, 0.0], [-5.715, 1.347, 1.905], [-1.905, 1.347, 1.905], [-3.81, 0.0, 1.905], [0.0, 0.0, 1.905], [-3.81, 4.041, 3.81], [0.0, 4.041, 3.81], [-1.905, 2.694, 3.81], [-5.715, 2.694, 3.81], [-1.906, 1.356, 5.734], [-5.716, 1.356, 5.734], [-0.002, 0.01, 5.702], [-3.811, 0.01, 5.702], [-3.813, 4.034, 7.592], [-0.003, 4.034, 7.592], [-5.718, 2.689, 7.669], [-1.908, 2.689, 7.669], [-0.004, 5.426, 9.44], [-3.814, 5.426, 9.44], [-5.719, 1.354, 9.597], [-1.909, 1.354, 9.597], [-0.006, 3.929, 11.247], [-3.816, 3.929, 11.247], [-1.911, 2.51, 11.735], [-5.721, 2.51, 11.735], [-3.818, 5.178, 13.174], [-0.009, 5.178, 13.174], [-1.913, 1.186, 13.93], [-5.723, 1.186, 13.93], [-5.724, 3.864, 14.352], [-1.915, 3.864, 14.352], [-0.009, 2.436, 15.183], [-3.819, 2.436, 15.183], [-5.727, 5.331, 16.341], [-1.917, 5.331, 16.341], [-0.013, 3.925, 17.459], [-3.823, 3.926, 17.459], [-3.822, 1.237, 17.479], [-0.012, 1.237, 17.479], [-1.917, 2.604, 18.575], [-5.727, 2.604, 18.575], [-0.014, 5.295, 19.665], [-3.824, 5.295, 19.665], [-1.919, 3.928, 20.764], [-5.729, 3.928, 20.764], [-5.728, 1.229, 20.778], [-1.918, 1.229, 20.779]]}}, {"contact_face": "(001)", "contact_strains_percent": [2.6, -6.7], "area_angstrom2": 41.1, "formula": "Ge16Pt16S26Zn26", "electron_barrier_eV": 1.59, "hole_barrier_eV": 1.77, "interface_energy_J_per_m2": 0.83, "k_mesh": [4, 4, 1], "largest_force_eV_per_angstrom": 0.072, "relaxation_settled": true, "thickest_mixed_layer_angstrom": 0.0, "contact_atoms": 32, "contact_atoms_over_3.6_angstrom_from_the_semiconductors": 20, "structure_from_the_learned_potential": {"lattice_angstrom": [[3.81, 5.388, 0.0], [-3.81, 5.388, 0.0], [1.89, -2.708, 38.242]], "species": ["Ge", "Ge", "Ge", "Ge", "Pt", "Pt", "Pt", "Pt", "Ge", "Ge", "Zn", "Zn", "S", "S", "S", "S", "Zn", "Zn", "Zn", "Zn", "S", "S", "S", "S", "Zn", "Zn", "S", "S", "Zn", "Zn", "S", "S", "Zn", "Zn", "S", "S", "Zn", "Zn", "S", "S", "Zn", "Zn", "S", "S", "Zn", "Zn", "S", "S", "Zn", "Zn", "S", "S", "Zn", "Zn", "Zn", "Zn", "S", "S", "S", "S", "Zn", "Zn", "Ge", "Ge", "Pt", "Pt", "Pt", "Pt", "Ge", "Ge", "Ge", "Ge", "Pt", "Pt", "Pt", "Pt", "Ge", "Ge", "Ge", "Ge", "Pt", "Pt", "Pt", "Pt"], "cartesian_positions_angstrom": [[-1.899, 5.356, -16.359], [1.911, 5.356, -16.359], [0.005, 2.425, -15.209], [0.005, 7.813, -15.209], [1.909, 3.859, -14.358], [-1.901, 3.859, -14.358], [1.908, 6.563, -13.946], [-1.902, 6.563, -13.946], [0.004, 5.146, -13.184], [0.004, 10.535, -13.184], [1.904, 7.953, -11.75], [-1.906, 7.953, -11.75], [0.0, 3.949, -11.232], [0.0, 9.337, -11.233], [1.906, 6.762, -9.613], [-1.904, 6.762, -9.613], [0.002, 10.839, -9.43], [0.002, 5.451, -9.43], [1.904, 8.085, -7.671], [-1.906, 8.085, -7.671], [-0.0, 9.433, -7.595], [-0.0, 4.045, -7.595], [-1.905, 6.75, -5.739], [1.905, 6.75, -5.739], [-3.809, 5.4, -5.698], [0.001, 5.399, -5.698], [0.0, 9.429, -3.81], [0.0, 4.041, -3.81], [1.905, 2.694, -3.81], [1.905, 8.082, -3.81], [-1.905, 6.735, -1.905], [1.905, 6.735, -1.905], [0.0, 0.0, -1.905], [0.0, 5.388, -1.905], [0.0, 9.429, 0.0], [0.0, 4.041, 0.0], [-1.905, 8.082, 0.0], [-1.905, 2.694, 0.0], [-1.905, 6.735, 1.905], [1.905, 6.735, 1.905], [-3.81, 5.388, 1.905], [0.0, 5.388, 1.905], [0.0, 9.429, 3.81], [0.0, 4.041, 3.81], [1.905, 2.694, 3.81], [-1.905, 2.694, 3.81], [-1.905, 6.749, 5.737], [1.905, 6.749, 5.737], [-3.809, 5.399, 5.699], [0.001, 5.399, 5.699], [-0.0, 4.04, 7.592], [-0.0, 9.428, 7.592], [1.904, 8.082, 7.67], [-1.905, 8.082, 7.67], [0.002, 5.445, 9.429], [0.002, 10.833, 9.429], [-1.904, 6.756, 9.611], [1.906, 6.756, 9.611], [0.002, 9.327, 11.227], [0.002, 3.939, 11.227], [-1.903, 7.941, 11.747], [1.907, 7.941, 11.747], [0.0, 10.522, 13.178], [0.0, 5.134, 13.178], [1.906, 6.55, 13.941], [-1.904, 6.55, 13.941], [-1.909, 3.845, 14.352], [1.901, 3.845, 14.352], [-0.001, 7.798, 15.199], [-0.001, 2.41, 15.199], [-1.911, 5.348, 16.351], [1.899, 5.348, 16.351], [-0.009, 9.305, 17.392], [-0.009, 3.917, 17.392], [-0.007, 6.617, 17.488], [-0.007, 1.23, 17.488], [1.898, 7.976, 18.572], [-1.912, 7.976, 18.572], [-0.008, 5.276, 19.66], [-0.008, 10.664, 19.66], [1.896, 6.609, 20.833], [-1.914, 6.609, 20.833], [1.894, 3.921, 20.75], [-1.916, 3.921, 20.75]]}, "structure_relaxed_in_r2scan": {"lattice_angstrom": [[3.81, 5.388, 0.0], [-3.81, 5.388, 0.0], [1.89, -2.703, 38.301]], "species": ["Ge", "Ge", "Ge", "Ge", "Pt", "Pt", "Pt", "Pt", "Ge", "Ge", "Zn", "Zn", "S", "S", "S", "S", "Zn", "Zn", "Zn", "Zn", "S", "S", "S", "S", "Zn", "Zn", "S", "S", "Zn", "Zn", "S", "S", "Zn", "Zn", "S", "S", "Zn", "Zn", "S", "S", "Zn", "Zn", "S", "S", "Zn", "Zn", "S", "S", "Zn", "Zn", "S", "S", "Zn", "Zn", "Zn", "Zn", "S", "S", "S", "S", "Zn", "Zn", "Ge", "Ge", "Pt", "Pt", "Pt", "Pt", "Ge", "Ge", "Ge", "Ge", "Pt", "Pt", "Pt", "Pt", "Ge", "Ge", "Ge", "Ge", "Pt", "Pt", "Pt", "Pt"], "cartesian_positions_angstrom": [[-1.9, 5.335, -16.357], [1.91, 5.335, -16.357], [0.003, 2.416, -15.217], [0.003, 7.804, -15.217], [1.907, 3.87, -14.361], [-1.903, 3.87, -14.361], [1.908, 6.574, -13.893], [-1.902, 6.574, -13.893], [0.003, 5.155, -13.184], [0.003, 10.543, -13.184], [1.907, 7.924, -11.733], [-1.903, 7.924, -11.733], [0.002, 3.949, -11.236], [0.002, 9.337, -11.236], [1.906, 6.762, -9.588], [-1.904, 6.763, -9.588], [0.001, 10.835, -9.434], [0.001, 5.447, -9.434], [1.905, 8.086, -7.664], [-1.905, 8.086, -7.664], [0.0, 9.433, -7.593], [0.0, 4.045, -7.593], [-1.905, 6.749, -5.731], [1.905, 6.749, -5.731], [-3.81, 5.4, -5.7], [0.0, 5.4, -5.7], [0.0, 9.429, -3.81], [0.0, 4.041, -3.81], [1.905, 2.694, -3.81], [1.905, 8.082, -3.81], [-1.905, 6.735, -1.905], [1.905, 6.735, -1.905], [0.0, 0.0, -1.905], [0.0, 5.388, -1.905], [0.0, 9.429, 0.0], [0.0, 4.041, 0.0], [-1.905, 8.082, 0.0], [-1.905, 2.694, 0.0], [-1.905, 6.735, 1.905], [1.905, 6.735, 1.905], [-3.81, 5.388, 1.905], [0.0, 5.388, 1.905], [0.0, 9.429, 3.81], [0.0, 4.041, 3.81], [1.905, 2.694, 3.81], [-1.905, 2.694, 3.81], [-1.906, 6.748, 5.73], [1.904, 6.748, 5.73], [-3.811, 5.4, 5.699], [-0.001, 5.4, 5.699], [-0.002, 4.042, 7.589], [-0.002, 9.43, 7.589], [1.903, 8.083, 7.662], [-1.907, 8.083, 7.662], [-0.003, 5.442, 9.43], [-0.003, 10.83, 9.43], [-1.908, 6.756, 9.583], [1.902, 6.756, 9.583], [-0.006, 9.328, 11.227], [-0.006, 3.94, 11.227], [-1.91, 7.915, 11.726], [1.9, 7.915, 11.726], [-0.006, 10.534, 13.174], [-0.006, 5.146, 13.174], [1.899, 6.563, 13.885], [-1.911, 6.563, 13.885], [-1.912, 3.86, 14.348], [1.898, 3.86, 14.348], [-0.007, 7.794, 15.201], [-0.007, 2.406, 15.201], [-1.914, 5.328, 16.342], [1.896, 5.328, 16.342], [-0.009, 9.282, 17.409], [-0.009, 3.894, 17.409], [-0.009, 6.594, 17.521], [-0.009, 1.206, 17.521], [1.896, 8.007, 18.588], [-1.914, 8.007, 18.588], [-0.011, 5.31, 19.694], [-0.011, 10.698, 19.694], [1.895, 6.588, 20.868], [-1.915, 6.588, 20.868], [1.893, 3.9, 20.764], [-1.917, 3.9, 20.764]]}}], "notes_on_the_results": {"notes": ["the calculated gap is 0.2 to 0.4 eV narrower than the measured one"]}, "run_times": ["structure search with the learned potential PET-MAD, 5 runs (84 to 207 atoms): 322 to 1,042 s each on 16 vCPUs (AMD EPYC, Intel Xeon).", "r²SCAN relaxation in our DFT code, 2 runs (84 atoms): 87 to 108 s each on 16 vCPUs (Intel Xeon).", "r²SCAN single point in our DFT code (84 atoms): 337 s on 16 vCPUs (Intel Xeon).", "r²SCAN single point in our DFT code (84 atoms): 80 s on 16 vCPUs (AMD EPYC)."]}